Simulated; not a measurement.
{"formula": "CaLa4Mg5", "space_group": "P4/mmm", "property": "Bader charges", "method": {"name": "r²SCAN, with Bader's analysis of the density", "program": "our DFT code", "known_error": "In our tests on over 100 crystals, our DFT code's and VASP's mean charges of an element differed by 0.01 e in the median, and by about 0.3 e at most, in perchlorates, where our DFT code's match a calculation with all the electrons."}, "notes": ["Sites are numbered by element in the order of the structure's list, and are given only where an element's atoms differ by 0.05 e or more.", "A Bader charge is not an oxidation state: in a salt it's usually smaller, and in an alloy it also counts how the atoms share the space.", "Our own script averages the atoms' charges, and gives any maximum of the density on a bond between two like atoms of a non-metal or metalloid to those atoms.", "Electrons between the atoms, as in an electride, count as an atom's unless the density has a maximum there."], "caution": "The crystal's structure or ground state is in some doubt; see the notes after the results.", "structure": {"cell": {"a": 3.989, "c": 19.844}, "sites": [["Ca", "1a", 0, 0, 0], ["La", "2g", 0, 0, 0.2008], ["La", "2g", 0, 0, 0.3987], ["Mg", "1d", 0.5, 0.5, 0.5], ["Mg", "2h", 0.5, 0.5, 0.0998], ["Mg", "2h", 0.5, 0.5, 0.2996]], "relaxed_in": "r²SCAN", "starting_structure": "a calculated one from the Alexandria database"}, "values": {"mean_charges_e": {"Ca": 1.2, "La": 0.64, "Mg": -0.75}, "charges_of_unlike_sites_e": {"Mg1": -0.64, "Mg2": -0.95, "Mg3": -0.62}, "mean_basin_volumes_Å3": {"Ca": 18.3, "La": 33.1, "Mg": 33.0}}, "ground_state": {"method": "r²SCAN", "program": "our DFT code", "energy_above_hull_meV_per_atom": 7, "magnetic_order": "ferrimagnetic", "kind_of_order_is_decided_in_this_method": false}, "notes_on_the_results": {"notes": ["The remaining notes are on the crystal's structure and ground state.", "The magnetic order is undecided, since the lowest states are too close to rank with confidence. DFT often gives a metal weak moments that the real one lacks, so this one's may not be real."]}, "run_times": {"this_property": ["Our DFT code, r²SCAN single point with Bader charges (10 atoms, 324 k-points, spin-polarised): 39 s on 16 vCPUs (AMD EPYC)."]}}